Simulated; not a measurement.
{"material": "amorphous Si₅₅Ge₃₄Ca₁₁ oxide", "family": "silicate glasses and oxynitrides", "design": {"base": "Si", "second": "Ca", "second_percent": 11, "third": "Ge", "third_percent": 34, "fourth": null, "fourth_percent": 0, "nitrogen": 0}, "nominal_atomic_percent": {"Ca": 3.81, "Ge": 11.76, "O": 65.4, "Si": 19.03}, "method": "One cell of this glass, which learned potentials quenched from the melt and DFT then relaxed. One cell's values scatter about the glass's. Springs kept the hot anions from pairing. So fast a quench leaves more disorder than a real glass has, and the composition may really crystallise or unmix. VASP then calculated the cells in r²SCAN+rVV10 at one k-point, without spin. A cell counts as relaxed if no force is over 0.15 eV/Å. A learned potential proposes how the ions follow a strain or a field, and directions in which it slides are pinned. That can leave one cell's modulus a fifth too high. The moduli are Voigt's averages, an upper bound. Neighbours are counted within 1.32 times the cation's usual distance to its three nearest anions, and their means are over the cations. The mean bond length averages each kind of bond's median. The formation energy is from the elements' crystals and molecules, whose runs had their own cutoff and k-meshes, with no correction. The electrons' responses are plain r²SCAN's. The spectrum is of independent electrons on a finer mesh, with the empty bands raised by HSE06's shift. Tauc's line is fitted where α is 30,000 to 200,000 per cm, and no gap is given where it ends well below the cells' lowest transitions. The index is at 633 nm, from ε∞ in a finite field, with that spectrum's dispersion.", "check_against_measurements": {"summary": "Against measurements on dense films and bulk glasses of oxides and oxynitrides, this method's mean error, and its root-mean-square error in a change, were: density 1% low and 5% (45 cases); Young's modulus 18% low and 21% (29 cases); index 1% high and 3% (34 cases); dielectric constant κ 3% low and 37% (76 cases); Tauc gap 13% low and 23% (31 cases, and 1 with no value). Over amorphous materials of all sorts, they were 1% high and 2% for 50 bond lengths, and 1% high and 13% for 53 coordination numbers. No formation energy or thermal conductivity was compared.", "properties": {"density": {"bar": "met", "least_change_taken_as_resolved": "12%"}, "Young's modulus": {"bar": "missed, with an error in a change of 21% (23% among films), against a bar of 11% and 64% for predicting no change", "least_change_taken_as_resolved": "26%"}, "refractive index": {"bar": "missed, with an error in a change of 4.1% among films, against a bar of 3.5% and 19% for predicting no change", "least_change_taken_as_resolved": "7%"}, "dielectric constant κ": {"bar": "missed, with an error in a change of 37% (45% among films), against a bar of 15% and 90% for predicting no change", "least_change_taken_as_resolved": "45%"}, "Tauc gap": {"bar": "missed, with an error in a change of 23%, against a bar of 9% and 39% for predicting no change", "least_change_taken_as_resolved": "26%"}, "mean bond length": {"bar": "missed, with an error in a change of 2.7% among films, against a bar of 2% and 22% for predicting no change", "least_change_taken_as_resolved": "4%"}, "mean coordination number": {"bar": "missed, with an error in a change of 13% (15% among films), against a bar of 10% and 69% for predicting no change", "least_change_taken_as_resolved": "17%"}}}, "atoms_in_the_cell": {"Ca": 4, "Ge": 12, "O": 66, "Si": 19}, "density_g_per_cm3": 2.94, "youngs_modulus_gpa": 56.629, "mean_coordination": 4.2, "mean_bond_length_angstrom": 1.788, "formation_energy_ev_per_atom": -2.57, "bulk_modulus_gpa": 38.027, "shear_modulus_gpa": 22.619, "failures": [], "structure_from_the_learned_potential": {"cubic_cell_side_angstrom": 11.471, "positions_angstrom": {"Ca": [[10.149, 10.325, 9.783], [4.305, 8.059, 5.506], [5.815, 2.267, 0.889], [1.952, 11.403, 10.111]], "Ge": [[9.227, 1.539, 5.517], [0.269, 10.812, 5.555], [3.107, 10.754, 6.755], [7.95, 10.278, 1.217], [7.67, 10.956, 7.092], [5.007, 10.697, 0.395], [4.099, 6.555, 2.216], [4.454, 2.761, 3.783], [4.57, 11.127, 3.764], [3.253, 6.314, 10.881], [8.759, 1.673, 2.148], [8.194, 4.578, 2.852]], "O": [[11.37, 2.805, 7.953], [2.611, 9.097, 7.177], [2.567, 2.424, 0.683], [1.405, 4.86, 8.492], [2.438, 3.006, 7.006], [2.813, 5.52, 2.706], [10.875, 5.415, 1.043], [0.823, 9.823, 8.999], [7.88, 1.166, 6.542], [8.816, 3.545, 8.358], [6.855, 3.193, 10.194], [0.727, 3.465, 2.298], [2.795, 2.288, 3.403], [5.225, 1.212, 4.202], [1.71, 0.157, 6.194], [6.4, 9.682, 0.528], [5.654, 9.731, 3.623], [2.291, 4.852, 11.044], [9.722, 3.174, 5.902], [11.036, 5.935, 9.939], [2.454, 7.306, 4.626], [7.324, 7.833, 4.362], [2.176, 7.616, 11.392], [3.853, 6.629, 9.311], [1.419, 9.693, 1.518], [3.474, 9.912, 11.42], [5.409, 7.188, 7.212], [5.116, 0.351, 10.451], [7.616, 0.6, 1.357], [2.904, 10.7, 3.451], [2.102, 2.553, 9.563], [9.863, 4.249, 3.163], [0.389, 5.921, 3.41], [0.316, 10.513, 3.836], [9.105, 1.935, 10.411], [11.255, 3.36, 10.907], [10.559, 5.262, 7.4], [8.897, 1.361, 3.823], [8.177, 9.854, 2.914], [5.157, 3.569, 2.471], [7.484, 10.143, 5.535], [7.346, 5.062, 4.346], [4.774, 0.246, 1.778], [0.702, 7.344, 7.995], [1.205, 0.783, 2.064], [9.256, 9.929, 0.246], [4.573, 6.146, 0.575], [4.397, 3.342, 10.577], [4.361, 10.516, 5.605], [10.478, 0.43, 5.962], [6.13, 11.021, 7.987], [3.63, 8.256, 2.038], [3.58, 0.014, 8.326], [8.986, 4.565, 10.812], [5.502, 4.741, 8.529], [4.377, 3.615, 5.297], [1.923, 4.693, 5.065], [7.799, 3.154, 1.894], [11.423, 0.675, 10.581], [7.638, 6.136, 2.183], [0.078, 9.335, 6.449], [10.244, 1.735, 1.281], [5.269, 2.044, 8.46], [8.834, 10.333, 8.117], [5.267, 6.639, 3.507], [3.544, 5.433, 6.963]], "Si": [[7.193, 9.45, 4.131], [0.176, 5.91, 8.431], [1.467, 10.801, 2.736], [11.248, 4.764, 2.487], [8.447, 3.328, 9.907], [1.429, 3.268, 8.228], [4.653, 6.061, 7.977], [2.776, 3.337, 10.847], [5.111, 0.46, 8.789], [3.081, 4.187, 6.065], [1.812, 2.287, 2.148], [1.899, 5.969, 4.036], [5.481, 3.379, 9.333], [10.578, 4.853, 11.046], [1.04, 8.901, 7.703], [6.879, 6.478, 3.628], [10.104, 3.7, 7.375], [2.642, 8.824, 0.9], [10.572, 1.869, 11.153]]}}, "structure_relaxed_by_dft": {"cubic_cell_side_angstrom": 11.398, "positions_angstrom": {"Ca": [[10.127, 10.206, 9.71], [4.276, 8.061, 5.443], [5.728, 2.266, 0.855], [1.964, 11.349, 10.063]], "Ge": [[9.092, 1.545, 5.481], [0.227, 10.753, 5.528], [3.086, 10.741, 6.69], [7.899, 10.161, 1.185], [7.616, 10.875, 7.071], [4.965, 10.609, 0.391], [4.069, 6.477, 2.212], [4.485, 2.786, 3.755], [4.559, 11.086, 3.715], [3.23, 6.266, 10.805], [8.66, 1.633, 2.113], [8.097, 4.523, 2.798]], "O": [[11.297, 2.765, 7.862], [2.626, 9.062, 7.084], [2.595, 2.407, 0.695], [1.423, 4.8, 8.422], [2.487, 2.954, 6.967], [2.744, 5.484, 2.699], [10.846, 5.403, 1.053], [0.874, 9.767, 8.941], [7.775, 1.179, 6.551], [8.768, 3.538, 8.314], [6.809, 3.183, 10.137], [0.736, 3.436, 2.314], [2.828, 2.266, 3.406], [5.281, 1.238, 4.12], [1.665, 0.199, 6.148], [6.34, 9.568, 0.505], [5.619, 9.658, 3.602], [2.236, 4.821, 10.967], [9.621, 3.177, 5.834], [10.99, 5.888, 9.865], [2.406, 7.289, 4.615], [7.278, 7.767, 4.379], [2.13, 7.547, 11.313], [3.843, 6.622, 9.249], [1.386, 9.609, 1.519], [3.432, 9.836, 11.33], [5.401, 7.213, 7.142], [5.061, 0.389, 10.406], [7.527, 0.554, 1.308], [2.882, 10.604, 3.465], [2.069, 2.497, 9.51], [9.764, 4.159, 3.094], [0.328, 5.866, 3.464], [0.281, 10.438, 3.814], [9.039, 1.913, 10.365], [11.197, 3.321, 10.859], [10.516, 5.237, 7.32], [8.695, 1.355, 3.804], [8.142, 9.756, 2.883], [5.131, 3.635, 2.429], [7.463, 10.105, 5.491], [7.287, 4.981, 4.328], [4.709, 0.232, 1.776], [0.76, 7.289, 7.937], [1.222, 0.772, 2.056], [9.219, 9.828, 0.225], [4.552, 6.067, 0.569], [4.355, 3.358, 10.466], [4.375, 10.552, 5.574], [10.355, 0.442, 5.912], [6.092, 10.918, 7.996], [3.62, 8.187, 2.011], [3.541, 0.049, 8.276], [8.939, 4.545, 10.779], [5.512, 4.758, 8.451], [4.411, 3.63, 5.274], [1.917, 4.655, 5.061], [7.712, 3.116, 1.809], [11.353, 0.636, 10.52], [7.56, 6.107, 2.175], [0.068, 9.271, 6.42], [10.182, 1.682, 1.306], [5.253, 2.052, 8.374], [8.806, 10.234, 8.056], [5.21, 6.586, 3.527], [3.537, 5.427, 6.927]], "Si": [[7.158, 9.378, 4.108], [0.206, 5.864, 8.361], [1.452, 10.716, 2.733], [11.165, 4.722, 2.493], [8.402, 3.316, 9.864], [1.432, 3.209, 8.156], [4.656, 6.078, 7.914], [2.744, 3.313, 10.773], [5.071, 0.478, 8.74], [3.099, 4.166, 6.04], [1.83, 2.271, 2.16], [1.852, 5.941, 4.044], [5.46, 3.392, 9.245], [10.536, 4.828, 10.992], [1.073, 8.844, 7.644], [6.826, 6.417, 3.644], [10.035, 3.684, 7.305], [2.606, 8.75, 0.892], [10.507, 1.83, 11.102]]}}, "run_times": ["melt and quench on the learned potential PET-MAD-S 1.6 (with VASP's single points, to correct its pressure), 6 runs (98 to 101 atoms): 4,382 to 7,487 s each on 4 vCPUs (Intel Xeon).", "r²SCAN+rVV10 relaxation in VASP, 6 runs (98 to 101 atoms): 880 to 2,944 s each on 16 vCPUs (AMD EPYC, Intel Xeon).", "r²SCAN response to a field in VASP, 4 runs (98 to 101 atoms): 2,046 to 3,010 s each on 16 vCPUs (AMD EPYC).", "r²SCAN+rVV10 force constants in VASP, 4 runs (98 to 101 atoms): 1,002 to 3,490 s each on 16 vCPUs (AMD EPYC, Intel Xeon).", "r²SCAN+rVV10 elastic constants in VASP, 5 runs (98 to 101 atoms): 1,752 to 2,816 s each on 16 vCPUs (AMD EPYC).", "HSE06 levels in VASP, 4 runs (98 to 101 atoms): 217 to 312 s each on 16 vCPUs (AMD EPYC).", "r²SCAN optical spectrum in VASP, 4 runs (98 to 101 atoms): 459 to 1,282 s each on 16 vCPUs (AMD EPYC, Intel Xeon).", "r²SCAN response to a field in VASP (again, by damped steps, as the Born charges had missed their sum rule), 3 runs (98 to 101 atoms): 3,251 to 5,839 s each on 16 vCPUs (AMD EPYC).", "r²SCAN+rVV10 elastic constants in VASP, with no result: 2,657 s on 16 vCPUs (AMD EPYC)."]}